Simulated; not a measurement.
{"formula": "YMnAl5", "space_group": "P4/mmm", "property": "plasma frequency and Fermi velocity", "method": {"name": "r²SCAN", "program": "The DFT code and BoltzTraP2 26.3.1", "known_error": "In our tests on 28 metals, its plasma frequencies missed the measured ones by 13% in the median and were mostly too high, most of all in the magnets Fe and FeSn, at 1.7 and 2.6 times the measured."}, "notes": ["BoltzTraP2 interpolated the bands from 540 irreducible k-points. The sums over the Fermi surface are at 300 K, without spin–orbit coupling. The plasma frequency is Drude's, unscreened. All electrons are taken to have one mean free path λ, which isn't calculated. Correlations that make electrons heavier are left out.", "These are the figures of the magnetic order that is given, and can change much with that order.", "The remaining notes are on the crystal's structure and ground state.", "r²SCAN can give a metal moments that are too large, or that the real one lacks, and can choose the wrong order."], "structure": {"cell": {"a": 4.298, "c": 6.886}, "sites": [["Y", "1a", 0, 0, 0], ["Mn", "1b", 0, 0, 0.5], ["Al", "1c", 0.5, 0.5, 0], ["Al", "4i", 0, 0.5, 0.307]], "relaxed_in": "r²SCAN", "starting_structure": "a calculated one from the Alexandria database"}, "values": {"plasma_frequency_eV": 3.54, "rms_fermi_velocity_1e5_m_per_s": 4.55, "resistivity_times_mean_free_path_1e-16_ohm_m2": 19.1, "lowest_plasma_frequency_eV": 3.38, "highest_plasma_frequency_eV": 3.83, "resistivity_times_mean_free_path_along_best_axis_1e-16_ohm_m2": 16.0, "resistivity_times_mean_free_path_along_worst_axis_1e-16_ohm_m2": 21.2}, "ground_state": {"method": "r²SCAN", "program": "dft", "energy_above_hull_meV_per_atom": 70, "magnetic_order": "antiferromagnetic"}, "notes_on_the_results": {"notes": ["The plasma frequency is 3.38 eV in the ab plane and 3.83 along c, with a root mean square of 3.54. On their own k-mesh, these sums have 0.42 states per eV and atom at the Fermi level.", "The resistivity times λ is 21.2 × 10⁻¹⁶ Ω m² in the ab plane and 16.0 along c, with a harmonic mean of 19.1."]}, "run_times": {"this_property": ["r²SCAN single point with band energies, 7 runs (14 atoms, 320 k-points, spin-polarised): from 8 s (bands at 42 k-points) to 41 s (bands at 320 k-points) on 16 vCPUs (AMD EPYC), summing to 2.4 min.", "BoltzTraP2, band interpolation and Boltzmann transport, 4 runs (14 atoms, 14 bands): from 3 s (42 irreducible k-points) to 6 s (540 irreducible k-points) on 4 vCPUs (AMD EPYC), summing to 19 s.", "Together these used 40 vCPU-minutes."]}}